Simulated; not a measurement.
{"formula": "Rb2LiSb", "space_group": "Cmcm", "property": "relaxed structure and formation energy", "method": {"name": "r²SCAN+rVV10", "program": "dft"}, "notes": ["A learned potential took the relaxation's first steps, and DFT finished it. No distortion of lower symmetry was looked for, except any that an order of spins or orbitals brings, so the crystal may be unstable against one.", "The values with spin–orbit coupling rest on a further run, with no atom moved. All the others leave it out.", "The hull is built from a list of measured and predicted phases of these elements, in the same method. Most of those were relaxed by a learned potential and then loosely by DFT, which in a few left the potential's cell as it was.", "The formation energy is relative to bcc Rb, bcc Li and rhombohedral Sb.", "Our list of phases has no other structure of this formula, so none was compared.", "The gap in r²SCAN+rVV10 is typically 20 to 30% too narrow, by our tests."], "structure": {"cell": {"a": 10.976, "b": 8.736, "c": 6.449}, "sites": [["Rb", "8g", 0.1672, 0.366, 0.25], ["Li", "4a", 0, 0, 0], ["Sb", "4c", 0, 0.7555, 0.25]], "relaxed_in": "r²SCAN+rVV10", "before_relaxation": {"source": "a calculated one, made by putting other elements into a structure from the Materials Project or the Crystallography Open Database and relaxing it with the learned potential PET-OMat", "space_group": "Cmcm", "cell": {"a": 11.172, "b": 8.684, "c": 6.663}, "sites": [["Rb", "8g", 0.1687, 0.3602, 0.25], ["Li", "4a", 0, 0, 0], ["Sb", "4c", 0, 0.7562, 0.25]]}}, "values": {"formation_energy_eV_per_atom": -0.599, "energy_above_hull_meV_per_atom": 1, "cohesive_energy_eV_per_atom": 2.12, "band_gap_eV": 1.22, "gap_is_direct": false, "least_direct_gap_eV": 1.37, "density_g_per_cm3": 3.22, "volume_Å3_per_atom": 38.64, "magnetic_order": "none", "formation_energy_with_spin_orbit_eV_per_atom": -0.6, "band_gap_with_spin_orbit_eV": 1.17, "least_direct_gap_with_spin_orbit_eV": 1.28, "dimensions_of_bonding": 3, "is_polar": false, "nearest_neighbours_Å": {"Li–Sb": 2.68, "Rb–Rb": 3.67}, "neighbours": {"Rb": "5 Rb (1 at 3.67, 2 at 3.98 and 2 at 4.22 Å), 4 Sb (1 at 3.78, 2 at 3.86 and 1 at 3.87 Å) and 4 Li (2 at 4.02 and 2 at 4.16 Å)", "Li": "2 Sb at 2.68 Å (180° apart), 2 Li at 3.22 Å and 8 Rb (4 at 4.02 and 4 at 4.16 Å)", "Sb": "2 Li at 2.68 Å (74° apart) and 8 Rb (2 at 3.78, 4 at 3.86 and 2 at 3.87 Å)"}, "lowest_mixture_of_other_formulas": [{"formula": "RbLi2Sb", "space_group": "Pmmn", "share_of_atoms": 0.5, "formation_energy_eV_per_atom": -0.684, "structure_is_from": "OQMD"}, {"formula": "Rb3Sb", "space_group": "Fm-3m", "share_of_atoms": 0.5, "formation_energy_eV_per_atom": -0.517, "structure_is_from": "the Materials Project"}], "energy_above_that_mixture_meV_per_atom": 1}, "notes_on_the_results": {"notes": ["The relaxed crystal is itself among the listed phases, one from Alexandria.", "No moments survive from a start with parallel spins.", "The band gap is indirect, from the zone-boundary point k = (1, 0, 0) to Γ. The least direct gap lies at Γ. Here k is in the reciprocal axes of the conventional cell."], "on_the_method": {"known_error": "On compounds with a large volume per atom in our tests, it missed measured formation enthalpies by 0.06 eV per atom and volumes by 1.7% on average. Its competing phases and elements may have used any of our builds. Put on one zero, their energies agreed within 0.13 meV per atom in nine of ten, but about one magnetic run in fifty ended in another state."}}, "run_times": {"relaxation_and_ground_state": ["r²SCAN+rVV10 single point, 2 runs (8 atoms): 6 s (3×3×3 k-mesh) and 16 s (36 k-points, spin-polarised) on 4 vCPUs.", "r²SCAN+rVV10 relaxation (8 atoms, 36 k-points, 6 steps): 18 s on 4 vCPUs (AMD EPYC).", "r²SCAN+rVV10 relaxation (8 atoms, 144 k-points, 2 steps): 7 s on 16 vCPUs (AMD EPYC).", "r²SCAN+rVV10 single point with band energies, 2 runs (8 atoms, 36 k-points): 9 s (bands at 18 k-points) and 22 s (bands at 55 k-points) on 4 vCPUs (Intel Xeon).", "r²SCAN+rVV10+SOC single point with band energies (8 atoms, 3×3×3 k-mesh, bands at 11 k-points): 8 s on 16 vCPUs (AMD EPYC).", "Together these used 8.7 vCPU-minutes."]}}